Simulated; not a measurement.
{"formula": "SrTiN2", "space_group": "P4/nmm", "property": "point defect", "of": {"defect": "Nb on Ti's site"}, "method": {"name": "HSE06 supercell at one k-point, with the atoms held where r²SCAN left them after a search in PBEsol, and corrected for its size", "program": "VASP 6.6.1, with our DFT code for the band gap and the permittivities, and pydefect 0.10.1 for the correction", "known_error": "Twenty donors' levels were 0.13 eV from measured ones on average, but the eight deeper than 0.1 eV were 0.3 off and the worst 1.2."}, "notes": ["Charges from +1 to −1 were calculated, in a supercell of 64 atoms whose images lie 10.9 Å apart. There, at one mean-value k-point, away from Γ, VASP relaxed ten defect structures with PBEsol, and then, with r²SCAN, the best at each charge that the defect held. A relaxation stops, often at its first step in the second functional, once it is predicted to gain under 4 meV more in the first or 8 meV in the second, and that gain is counted. One that runs out of steps may have up to 50 meV left. The size correction (after Kumagai and Oba) uses a static permittivity of 19 to 28 by axis.", "Only the nearest neighbours are listed, so longer bonds may be left out.", "A shallow level's depth isn't the hybrid's own, since the model takes its mass and permittivity from the study in r²SCAN.", "The remaining notes are on the crystal's structure and ground state.", "The gap in r²SCAN is typically 20 to 30% too narrow, by our tests."], "caution": "Some of these results are doubtful; see the notes after them.", "values": {"host_band_gap_eV": 1.96, "stable_charges": [1, 0], "further_charges_may_be_stable": true, "transition_levels": [{"charges": "+1/0", "above_valence_band_eV": 1.96, "below_conduction_band_eV": 0.0, "kind": "shallow donor"}]}, "structure": {"origin_choice": 2, "cell": {"a": 3.879, "c": 7.706}, "sites": [["Sr", "2c", 0.25, 0.25, 0.3382], ["Ti", "2c", 0.25, 0.25, 0.9133], ["N", "2a", 0.75, 0.25, 0], ["N", "2c", 0.25, 0.25, 0.6765]], "relaxed_in": "r²SCAN", "starting_structure": "a calculated one from the Materials Project"}, "ground_state": {"method": "r²SCAN", "program": "our DFT code", "energy_above_hull_meV_per_atom": 0, "magnetic_order": "none"}, "notes_on_the_results": {"notes": ["VASP then ran HSE06 on two of the defect's structures and on the perfect cell, with the atoms held. Those are the states that were stable in r²SCAN or might become so, with any other spin that lay lowest in PBEsol but that neither of the two could hold, and the hybrid hasn't tested any other charge. The valence-band top is the perfect cell's highest level, moved by r²SCAN's step from its k-point to the true top, and the gap of 2.0 eV is HSE06's by our DFT code.", "As the Fermi level rises through the gap, the defect's charge goes from +1 to 0. (+1/0) is shallow: no deeper state of its electron was found, and a hydrogen-like model with a calculated band mass of 0.32 free-electron masses binds it by under 0.01 eV. No negative state was found to be stable in the gap.", "Counting from the valence-band top, the study from r²SCAN's energies, in the same gap, has (+1/0) shallow, under 0.01 eV from the conduction-band bottom by a hydrogen-like model.", "At a charge of +1, it has 5 N at 1.87 to 2.08 Å, where Ti had 5 N at 1.82 to 2.05 Å.", "Where Nb has a partly filled d or f shell, its levels are less sure, since its structures and spins come from semilocal functionals, and a hybrid too can misplace such a shell. At a charge of −1 the extra electrons spread widely from each of the search's usual starting structures that settled in PBEsol, whose conduction band lies too low. So four distorted starting structures were relaxed again at a k-point where that band lies 0.54 eV higher. None gave a settled structure with those electrons localised in the gap. A DX centre isn't ruled out."]}, "run_times": {"this_property": ["Our DFT code, r²SCAN single point (8 atoms, 72 k-points): 4 s on 4 vCPUs (AMD EPYC).", "Our DFT code, HSE06 single point with band energies (8 atoms, 128 k-points, bands at 4 k-points): 36 s on 16 vCPUs (Intel Xeon).", "Our DFT code, r²SCAN single point with band energies (8 atoms, 216 k-points, bands at 4 k-points): 6 s on 4 vCPUs (Intel Xeon 6975P-C).", "Our DFT code, r²SCAN DFPT Γ-point phonons, permittivity and Born charges with their ground state (8 atoms, 192 k-points, further k-points of its own for the field's response): 53 s on 4 vCPUs (Intel Xeon 6975P-C).", "pydefect, finite-size charge corrections, 11 runs: 2 to 4 s each on 4 vCPUs, summing to 26 s.", "Its runs, timed or not, include those on the perfect crystal, and the semilocal search for the defect's structures."]}}